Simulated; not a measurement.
{"formula": "Ca3Ni2O6", "space_group": "I4/mmm", "property": "a calculation that gave no result", "of": {"calculation": "magnetocrystalline anisotropy", "settings": {"functional": "r2SCAN", "self-consistent": false}}, "method": {"name": "magnetocrystalline anisotropy, for the crystal as relaxed in r²SCAN+U (U = 2.4 eV on Ni)", "program": "dft"}, "notes": ["The remaining notes are on the crystal's structure and ground state.", "r²SCAN+U can choose the wrong magnetic order, or give one to a crystal that really has none."], "caution": "The crystal's structure or ground state is in some doubt; see the notes after the results.", "structure": {"cell": {"a": 3.702, "c": 18.864}, "sites": [["Ca", "2a", 0, 0, 0], ["Ca", "4e", 0, 0, 0.1817], ["Ni", "4e", 0, 0, 0.4014], ["O", "4e", 0, 0, 0.3008], ["O", "8g", 0, 0.5, 0.0826]], "relaxed_in": "r²SCAN+U (U = 2.4 eV on Ni)", "starting_structure": "a guess, made by putting other elements into a known structure and scaling its cell"}, "ground_state": {"method": "r²SCAN+U", "program": "dft", "energy_above_hull_meV_per_atom": 98, "magnetic_order": "antiferromagnetic"}, "notes_on_the_results": {"notes": ["The anisotropy is not settled, since the spins' response to spin–orbit coupling could not be solved.", "The remaining notes are on the crystal's structure and ground state.", "The crystal lies 98 meV per atom above another structure of this formula, one built by analogy in space group R-3c.", "The Ni ions lie on a symmetry axis and, by a rough count from the net moment, may have their d level partly filled, and no run started from a Jahn–Teller distortion that alternates from ion to ion. So r²SCAN+U could have missed a gap that needs such a distortion, or an order of the orbitals or charges.", "The crystal comes out as a metal with its U, which suits insulators: a U favours moments, and an order of charges or orbitals that would open a gap can be missed."]}, "run_times": {"this_calculation": ["r²SCAN single point with force-theorem magnetic anisotropy, stopped by an error (22 atoms, 162 k-points, spin-polarised): 49 s on 16 vCPUs (AMD EPYC)."]}}